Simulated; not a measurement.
{"formula": "MgZnS2", "space_group": "P-4m2", "property": "piezoelectric response", "method": {"name": "r²SCAN, from the Berry phases and stresses of strained cells, the Born charges and the vibrations at Γ, at 0 K", "program": "dft", "known_error": "In our tests of r²SCAN on three crystals like wurtzite, d₃₃ was 2 to 20% from the measured one, and a soft crystal's coefficients, or those whose electrons' and atoms' parts largely cancel, can be much further off."}, "notes": ["The coefficients are the independent ones of one domain, in Voigt's notation, with x along a and y in the plane of a and b. e is for a held strain, and d for a free crystal.", "The remaining notes are on the crystal's structure and ground state.", "The gap in r²SCAN is typically 20 to 30% too narrow, by our tests."], "values": {"largest_longitudinal_e_C_per_m2": 0.27, "largest_longitudinal_d_pC_per_N": 3.6, "largest_shear_d_pC_per_N": 6.9, "size_of_hydrostatic_d_pC_per_N": 0.0, "largest_longitudinal_g_mV_m_per_N": 53.3, "largest_thickness_coupling_k2_percent": 0.9, "largest_shear_thickness_coupling_k2_percent": 2.5, "largest_clamped_film_e31f_C_per_m2": 0.25, "largest_harvesting_figure_GPa": 1.0, "e_C_per_m2": {"e15": -0.25, "e31": -0.2}, "d_pC_per_N": {"d15": -6.9, "d31": -2.4}, "elastic_constants_GPa": {"C11": 114, "C12": 32.8, "C13": 57.7, "C33": 91.7, "C44": 36.3, "C66": 14.7}}, "structure": {"cell": {"a": 3.901, "c": 5.545}, "sites": [["Mg", "1a", 0, 0, 0], ["Zn", "1c", 0.5, 0.5, 0.5], ["S", "2g", 0, 0.5, 0.2626]], "relaxed_in": "r²SCAN", "starting_structure": "a calculated one from the Materials Project"}, "ground_state": {"method": "r²SCAN", "program": "dft", "energy_above_hull_meV_per_atom": 31, "magnetic_order": "none"}, "notes_on_the_results": {"notes": ["The longitudinal e is largest in size along (x, y, z) = (0.82, 0.00, 0.58), at −0.27 C/m². Of that, +0.61 comes from the electrons with the atoms held, and −0.88 from the atoms' shifts.", "A plate's most nearly longitudinal thickness vibration has a coupling k² of up to 0.9%, with the plate's normal along (x, y, z) = (0.81, 0.00, 0.58). Along it, the static permittivity with the cell held is 7.4, and the stiffness against stretching is 119 GPa. A shear thickness vibration's k² is up to 2.5%, with the normal along a. Its motion is along (x, y, z) = (0.00, 0.00, 1.00), with an e of 0.25 C/m² in size and a stiffness at zero field of 36.3 GPa. The static permittivity along that normal is 7.5.", "In a film that its substrate holds in the plane, the transverse coefficient e₃₁,f, which is the charge on its faces for a stretch in the plane, is up to 0.25 C/m² in size, with the film's normal along (x, y, z) = (0.81, 0.00, 0.58). With that normal, e₃₁,f is +0.25 C/m² for a stretch along (x, y, z) = (−0.58, 0.00, 0.81), against +0.21 for one across that. Of the +0.25, −0.53 comes from the electrons with the atoms held, and +0.78 from the atoms' shifts, to which the vibration at 272 cm⁻¹ (75% S and 23% Zn, by kinetic energy) gives +0.46. The harvesting figure e₃₁,f²/ε is up to 1.0 GPa, with the normal along (x, y, z) = (0.81, 0.00, 0.58), where the film's relative permittivity is 7.5.", "In size, the largest longitudinal d is 3.6 pC/N, along (x, y, z) = (0.82, 0.00, 0.58). The largest voltage coefficient g of a plate with electrodes on its faces, which is d over the free crystal's permittivity, both along its normal, is 53.3 mV m/N, along (x, y, z) = (0.81, 0.00, 0.58). The largest shear coefficient of any cut is 6.9 pC/N in size, with the field along a, and the shear in a plane that contains the field. The crystal isn't polar, so an equal pressure on all sides gives no polarisation."]}, "run_times": {"this_property": ["r²SCAN DFPT Γ-point phonons, permittivity and Born charges with their ground state (4 atoms, 96 k-points, further k-points of its own for the field's response): 24 s on 4 vCPUs (Intel Xeon 6975P-C).", "r²SCAN single point with Berry-phase polarisation, 5 runs (4 atoms, 245 k-points): 5 to 7 s each on 4 vCPUs (AMD EPYC), summing to 31 s.", "Together these used 3.7 vCPU-minutes."]}}